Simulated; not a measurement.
{"formula": "NiRuIr4", "space_group": "Pmmm", "property": "altermagnetism and spin splitting", "method": {"name": "r²SCAN", "program": "dft", "known_error": "Its classing of a given order agreed with a second analysis for all 137 antiferromagnets in our tests, so it is as sure as the calculated order and structure."}, "notes": ["The values leave out spin–orbit coupling."], "caution": "The crystal's structure or ground state is in some doubt; see the notes after the results.", "structure": {"cell": {"a": 2.696, "b": 3.78, "c": 7.973}, "sites": [["Ni", "1a", 0, 0, 0], ["Ru", "1h", 0.5, 0.5, 0.5], ["Ir", "2q", 0, 0, 0.3305], ["Ir", "2t", 0.5, 0.5, 0.1614]], "relaxed_in": "r²SCAN", "starting_structure": "a calculated one from the Alexandria database"}, "values": {"is_altermagnet": false, "largest_spin_moment_within_a_sphere_μB": 0.28}, "ground_state": {"method": "r²SCAN", "program": "dft", "energy_above_hull_meV_per_atom": 39, "magnetic_order": "antiferromagnetic", "kind_of_order_is_decided_in_this_method": false}, "notes_on_the_results": {"notes": ["In the calculated order, spins are opposed in all of the Ni–Ni pairs at 2.70 Å and in all at 3.78 Å. The real crystal's pattern can be another.", "It isn't an altermagnet, since a translation takes one spin's atoms to the other's, which makes the two spins' bands the same at every k-point. None of the orders that were searched is one.", "The remaining notes are on the crystal's structure and ground state.", "The magnetic order is undecided, since the lowest states are too close to rank with confidence. Only some starts reach its moments, and DFT often gives such a metal moments that the real one lacks, so this one's may not be real.", "The moments vanish in a run with spin–orbit coupling, so the magnetic order that is given may exist only without it."]}}